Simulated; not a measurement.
{"formula": "Ba12Cl5F19", "space_group": "P-62m", "property": "large polarons", "method": {"name": "r²SCAN, by Fröhlich's model and Feynman's solution of it, from the band masses, the Born charges and the vibrations at Γ", "program": "dft", "known_error": "In our tests on six simple semiconductors and halides, the electrons' coupling lay within 20% of the value that follows from measurements in five (listed by Devreese, arXiv:cond-mat/0004497) and was half of it in CuCl (whose measured phonon we took from memory), and holes, edges of d or f bands and compounds of Pb, Bi or Po weren't tested."}, "notes": ["Masses are in electron masses, at the polar phonons' energy from each band edge, and α is the Fröhlich coupling. The model leaves out short-range forces, which can trap a carrier whatever its α.", "The remaining notes are on the crystal's structure and ground state.", "The gap of a halide in r²SCAN is typically 25 to 35% too narrow, by our tests."], "values": {"electron_frohlich_coupling": 4.66, "electron_polaron_binding_meV": 175, "electron_polaron_mass_m_e": 2.4, "hole_frohlich_coupling": 21.2, "hole_polaron_binding_meV": null, "hole_polaron_mass_m_e": null, "mean_longitudinal_polar_phonon_meV": 35}, "structure": {"cell": {"a": 14.08, "c": 4.266}, "sites": [["Ba", "3f", 0.178, 0, 0], ["Ba", "3f", 0.6267, 0, 0], ["Ba", "6k", 0.1662, 0.4755, 0.5], ["Cl", "2c", "1/3", "2/3", 0], ["Cl", "3g", 0.8113, 0, 0.5], ["F", "1a", 0, 0, 0], ["F", "3f", 0.4386, 0, 0], ["F", "3g", 0.2797, 0, 0.5], ["F", "6j", 0.1823, 0.3759, 0], ["F", "6k", 0.1256, 0.6382, 0.5]], "relaxed_in": "r²SCAN", "starting_structure": "a calculated one from the Materials Project"}, "ground_state": {"method": "r²SCAN", "program": "dft", "energy_above_hull_meV_per_atom": 5, "magnetic_order": "none"}, "notes_on_the_results": {"notes": ["ε∞ is 2.61 and ε₀ is 9.89, and 1/ε∞ − 1/ε₀, as a mean over directions, is 0.282. The longitudinal polar modes that screen most lie between 19 and 43 meV.", "Electrons, at Γ: the conductivity mass is 0.67, and α uses ⟨√m⟩² = 0.68. Summed over the polar modes, α is 4.66, and with a mean phonon of 35 meV the length √(ħ/2mω) is 12.6 Å. The polaron is bound by 175 meV, and its mass is 2.4.", "Holes, at Γ: the conductivity mass is 9.3, and α uses ⟨√m⟩² = 14, over 3 bands. Summed over the polar modes, α is 21.24, and with a mean phonon of 35 meV the length √(ħ/2mω) is 2.7 Å. The polaron is bound by 1790 meV, and its mass is 320000. With the band's anisotropy, the coupling is taken to add to the polaron's mass as α = 36.44 would in a round band. The bands' mixing, which is left out, would make the polaron heavier. By direction and band, the masses run from about 2.0 to 160 or more, so one mass stands for them only roughly. The polaron's binding and mass count as no value, since so strongly coupled a carrier may well trap itself and hop, which a large polaron's model doesn't describe. Another valley at A, 0.06 eV further from the gap, is left out."]}, "run_times": {"this_property": ["r²SCAN DFPT Γ-point phonons, permittivity and Born charges with their ground state (36 atoms, 24 k-points, further k-points of its own for the field's response): 1.9 min on 16 vCPUs (AMD EPYC).", "r²SCAN single point with band energies (36 atoms, 24 k-points, bands at 42 k-points): 46 s on 16 vCPUs (AMD EPYC).", "r²SCAN single point with band energies, 3 runs (36 atoms, 24 k-points, bands at 3 k-points): 32 to 35 s each on 4 vCPUs (AMD EPYC), summing to 1.7 min.", "Together these used 49 vCPU-minutes."]}}